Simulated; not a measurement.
{"formula": "VNiPt6", "space_group": "P4/mmm", "property": "magnetic ground state among collinear orders", "method": {"name": "r²SCAN", "program": "dft", "known_error": "On metals of V to Ni other than oxides and halides in our tests, it told rightly whether a magnet has a net moment or is an antiferromagnet in 82 of 96, made strong magnets' net moments 14% too large on average, and gave moments to 13 of 22 that have no magnetic order. Its competing phases and elements may have used any of our builds. Put on one zero, their energies agreed within 0.13 meV per atom in nine of ten, but about one magnetic run in fifty ended in another state."}, "notes": ["The moments are spins alone, and a site's is that within a sphere whose radius is about 0.4 of its atom's shortest bond.", "The values with spin–orbit coupling rest on a further run, with no atom moved and the spins started along c. All the others leave it out.", "Plain r²SCAN's moments in the antiferromagnetic metals that we tested were about right where the measured ones are large, but 1 to 2 μB too high where those are about 2 μB or less. Plain r²SCAN also gives moments, small or large, to many metals that have no magnetic order."], "caution": "Some of these results are doubtful; see the notes after them.", "structure": {"cell": {"a": 3.875, "c": 7.725}, "sites": [["V", "1a", 0, 0, 0], ["Ni", "1b", 0, 0, 0.5], ["Pt", "1c", 0.5, 0.5, 0], ["Pt", "1d", 0.5, 0.5, 0.5], ["Pt", "4i", 0, 0.5, 0.248]], "relaxed_in": "r²SCAN", "starting_structure": "a calculated one from the Alexandria database"}, "values": {"magnetic_order": "antiferromagnetic", "kind_of_order_is_decided_in_this_method": true, "net_moment_μB_per_formula_unit": 0.0, "site_moments_μB": {"V": [1.27, -1.27], "Ni": [1.05, -1.05]}, "with_spin_orbit": {"sizes_of_spin_moments_μB": {"V": 1.35, "Ni": 1.03}}, "without_it_on_the_same_k_points": {"sizes_of_spin_moments_μB": {"V": 1.36, "Ni": 1.05}}, "list_of_orders": [{"order": "the ground state's order (spins opposed in none of the Ni–V pairs at 3.86 Å, all of the V–V pairs at 3.88 Å and all of the Ni–Ni pairs at 3.88 Å)", "energy_meV_per_magnetic_atom": -11.4}, {"order": "spins opposed in half of the Ni–V pairs at 3.86 Å, none of the V–V pairs at 3.88 Å and all of the Ni–Ni pairs at 3.88 Å", "energy_meV_per_magnetic_atom": -5.4}, {"order": "spins opposed in half of the Ni–V pairs at 3.86 Å, all of the V–V pairs at 3.88 Å and all of the Ni–Ni pairs at 3.88 Å", "energy_meV_per_magnetic_atom": -4.4}, {"order": "Ni opposed to V (spins opposed in all of the Ni–V pairs at 3.86 Å, none of the V–V pairs at 3.88 Å and none of the Ni–Ni pairs at 3.88 Å)", "energy_meV_per_magnetic_atom": -1.1}, {"order": "parallel spins", "energy_meV_per_magnetic_atom": 0}]}, "ground_state": {"method": "r²SCAN", "program": "dft", "energy_above_hull_meV_per_atom": 0}, "notes_on_the_results": {"notes": ["By their coarse meshes of k-points, the list's energies can be several meV off.", "Spins are opposed in all of the Ni–Ni pairs at 3.88 Å and in all of the V–V pairs at 3.88 Å. The spins form alternating (110) layers, 2.7 Å apart.", "This is the lowest state found from 12 collinear starts. The list's distances and energies, per V or Ni atom, are from rougher runs with fewer k-points, on the structure relaxed from parallel spins. With the full k-points, and relaxed only where that promised a gain, this state lies 13.4 meV per V or Ni atom below parallel spins. Relaxing this order promised next to no gain, so its structure is the one to which the parallel start relaxed. The list leaves out further states, from −3.4 up."]}}